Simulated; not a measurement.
{"formula": "Na2MgCl4", "space_group": "Pbam", "property": "orbital make-up of the electronic states", "method": {"name": "r²SCAN, with Löwdin's projections of the states", "program": "our DFT code", "known_error": "In our tests on 61 crystals, our DFT code and VASP agreed within 0.05 eV on a centre and 1 point on a share nine times in ten, but another choice of orbitals often changes a share by 10 to 60% of itself, and typically moves a centre by 0.1 eV, or by 0.3 for an early metal's d and 0.7 for a metal's p."}, "notes": ["Our DFT code projects the states on free atoms' orbitals, made orthogonal by Löwdin's method, and our own script averages over energy, so counts and shares are approximate.", "A shell's centre is the mean energy of the middle 80% of its filled states, over all its element's atoms, and its marks are the means around their 10% and 90% points. Its count includes its share of the bonds, so a formally empty shell has one too.", "Energies are from the valence-band top, and states are counted down to −17 eV. A shell may have gaps between its marks, so its centre is a mean and needn't be a level. Weight in a distant band can pull a mark far out, and the centre too.", "The shares of the highest filled and the lowest empty state are means over any states that are degenerate with them. Those within 0.3 eV can differ, since a flatter band nearby can outweigh that state.", "The remaining notes are on the crystal's structure and ground state.", "The gap of a halide in r²SCAN is typically 25 to 35% too narrow, by our tests."], "caution": "Some of these results are doubtful; see the notes after them.", "structure": {"cell": {"a": 6.88, "b": 11.881, "c": 3.799}, "sites": [["Na", "4g", 0.0838, 0.3193, 0], ["Mg", "2b", 0, 0, 0.5], ["Cl", "4g", 0.2373, 0.0443, 0], ["Cl", "4h", 0.1218, 0.8046, 0.5]], "relaxed_in": "r²SCAN", "starting_structure": "a calculated one from the Materials Project"}, "values": {"filled_shells": {"Cl 3p": {"electrons_per_atom": 5.8, "centre_eV": -1.17, "lower_mark_eV": -2.5, "upper_mark_eV": -0.3}}, "shares_within_0.3_eV_of_the_valence_band_top_percent": {"Cl 3p": 99, "the rest": 1}, "shares_within_0.3_eV_of_the_conduction_band_bottom_percent": {"Cl 3p": 3, "the rest": 97}, "shares_of_the_highest_filled_state_percent": {"Cl 3p": 100}, "shares_of_the_lowest_empty_state_percent": {"Cl 3p": 1, "the rest": 99}}, "ground_state": {"method": "r²SCAN", "program": "our DFT code", "energy_above_hull_meV_per_atom": 8, "magnetic_order": "none"}, "notes_on_the_results": {"notes": ["The rest of the states lies in shells that aren't named, such as most elements' outer s, or in no orbital, as between the atoms. At the conduction-band bottom it is so large that the named shells are a poor description. Most metals' empty p shells aren't projected on, so their neighbours' counts and shares take in part of that weight.", "The remaining notes are on the crystal's structure and ground state.", "Learned potentials relaxed some other structures of this formula and put them higher, and DFT didn't calculate them, so one may still be lower."]}, "run_times": {"this_property": ["Our DFT code, r²SCAN single point with density of states (14 atoms, 84 k-points, 600-point k-mesh for the density of states): 16 s on 16 vCPUs (AMD EPYC)."]}}